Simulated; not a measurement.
{"formula": "CrNiRuRh", "space_group": "Pmmm", "property": "plasma frequency and Fermi velocity", "method": {"name": "r²SCAN", "program": "The DFT code and BoltzTraP2 26.3.1", "known_error": "In our tests on 28 metals, its plasma frequencies missed the measured ones by 13% in the median and were mostly too high, most of all in the magnets Fe and FeSn, at 1.7 and 2.6 times the measured."}, "notes": ["BoltzTraP2 interpolated the bands from 630 irreducible k-points. The sums over the Fermi surface are at 300 K, without spin–orbit coupling. The plasma frequency is Drude's, unscreened. All electrons are taken to have one mean free path λ, which isn't calculated. Correlations that make electrons heavier are left out.", "These are the figures of the magnetic order that is given, and can change much with that order.", "The remaining notes are on the crystal's structure and ground state.", "r²SCAN puts the magnetic metals Cr, Fe and Co too low in energy beside many of their compounds, so one that has been made can seem unstable, most of all where that element is among its competing phases.", "r²SCAN can give a metal moments that are too large, or that the real one lacks, and can choose the wrong order."], "caution": "The crystal's structure or ground state is in some doubt; see the notes after the results.", "values": {"plasma_frequency_eV": 4.93, "rms_fermi_velocity_1e5_m_per_s": 3.8, "resistivity_times_mean_free_path_1e-16_ohm_m2": 8.51, "lowest_plasma_frequency_eV": 4.61, "highest_plasma_frequency_eV": 5.15, "resistivity_times_mean_free_path_along_best_axis_1e-16_ohm_m2": 7.96, "resistivity_times_mean_free_path_along_worst_axis_1e-16_ohm_m2": 9.74, "spin_polarisation_of_current_percent": -25}, "structure": {"cell": {"a": 3.653, "b": 3.735, "c": 3.78}, "sites": [["Cr", "1a", 0, 0, 0], ["Ni", "1g", 0, 0.5, 0.5], ["Ru", "1f", 0.5, 0.5, 0], ["Rh", "1d", 0.5, 0, 0.5]], "relaxed_in": "r²SCAN", "starting_structure": "a calculated one from the Alexandria database"}, "ground_state": {"method": "r²SCAN", "program": "dft", "energy_above_hull_meV_per_atom": 83, "magnetic_order": "ferrimagnetic"}, "notes_on_the_results": {"notes": ["The plasma frequency is 5.15 eV along c, 5.01 along b and 4.61 along a, with a root mean square of 4.93.", "The resistivity times λ is 7.96 × 10⁻¹⁶ Ω m² along b, 8.06 along c and 9.74 along a, with a harmonic mean of 8.51.", "The mean plasma frequency is 3.01 eV for the majority spin and 3.90 eV for the minority spin, which add in squares. In these sums the two spins have 0.23 and 0.60 states per eV and atom, with root-mean-square velocities of 4.39 and 3.54 × 10⁵ m/s. With one relaxation time, the current's spin polarisation is 25%, in favour of the minority spin.", "The remaining notes are on the crystal's structure and ground state.", "The ground state leaves out spin–orbit coupling, which is strong on Ru, and can change or remove the moments, and with them the order and any gap."]}, "run_times": {"this_property": ["r²SCAN single point with band energies, 3 runs (4 atoms, 4,056 k-points, spin-polarised): from 20 s (bands at 630 k-points) to 34 s (bands at 320 k-points) on 16 vCPUs, summing to 82 s.", "BoltzTraP2, band interpolation and Boltzmann transport, 2 runs (4 atoms): 12 s (13 bands, 244 irreducible k-points) and 16 s (14 bands, 630 irreducible k-points) on 4 vCPUs (AMD EPYC).", "Together these used 24 vCPU-minutes."]}}